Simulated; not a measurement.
{"formula": "SrGd2Co2O7", "space_group": "P2_1", "property": "relaxed structure and formation energy", "method": {"name": "r²SCAN+U (U = 2.3 eV on Co)", "program": "dft", "known_error": "On oxides and halides with a U in our tests, it missed measured formation enthalpies by 0.03 eV per atom and volumes by 1% on average. Its competing phases and elements may have used any of our builds. Put on one zero, their energies agreed within 0.13 meV per atom in nine of ten, but about one magnetic run in fifty ended in another state."}, "notes": ["A learned potential took the relaxation's first steps, and DFT finished it. No distortion of lower symmetry was looked for, except any that an order of spins or orbitals brings, so the crystal may be unstable against one.", "The hull is built from a list of measured and predicted phases of these elements, in the same method. Most of those were relaxed by a learned potential and then loosely by DFT, which in a few left the potential's cell as it was.", "The energies of the metals with a U, and of O₂, F₂ and Cl₂, each have a shift that is fitted to measured formation enthalpies.", "A label such as Sr1 counts that element's sites, in the structure's order.", "In our tests on oxides, the gap in r²SCAN with a U missed measured ones by 0.5 eV on average, and was about as often too wide as too narrow.", "r²SCAN+U can choose the wrong magnetic order, or give one to a crystal that really has none.", "With a U, an order of the d orbitals can distort a crystal far more than it really does."], "caution": "Some of these results are doubtful; see the notes after them.", "structure": {"cell": {"a": 5.452, "b": 5.473, "c": 19.514, "beta": 90.15}, "sites": [["Sr", "2a", 0.0036, 0, 0.2515], ["Sr", "2a", 0.4909, 0.4879, 0.2511], ["Gd", "2a", 0.0207, 0.0125, 0.4314], ["Gd", "2a", 0.0235, 0.011, 0.0685], ["Gd", "2a", 0.4794, 0.4653, 0.0682], ["Gd", "2a", 0.4836, 0.4704, 0.4312], ["Co", "2a", 0.0035, 0.9956, 0.6471], ["Co", "2a", 0.004, 0.9946, 0.848], ["Co", "2a", 0.492, 0.4821, 0.8446], ["Co", "2a", 0.4965, 0.4885, 0.6492], ["O", "2a", 0.0377, 0.0306, 0.7451], ["O", "2a", 0.043, 0.4438, 0.4559], ["O", "2a", 0.0508, 0.4361, 0.0419], ["O", "2a", 0.2408, 0.2506, 0.3429], ["O", "2a", 0.2414, 0.7457, 0.8561], ["O", "2a", 0.2426, 0.2369, 0.6265], ["O", "2a", 0.2428, 0.7371, 0.3588], ["O", "2a", 0.2452, 0.7309, 0.1431], ["O", "2a", 0.2446, 0.7494, 0.6428], ["O", "2a", 0.253, 0.2372, 0.1598], ["O", "2a", 0.2536, 0.244, 0.8736], ["O", "2a", 0.4486, 0.0429, 0.0421], ["O", "2a", 0.4507, 0.0477, 0.4584], ["O", "2a", 0.4708, 0.4593, 0.7504]], "relaxed_in": "r²SCAN+U (U = 2.3 eV on Co)", "before_relaxation": {"source": "a calculated one from the Materials Project", "space_group": "P4_2/mnm", "cell": {"a": 5.46, "c": 19.734}, "sites": [["Sr", "4f", 0.2427, 0.2427, 0], ["Gd", "8j", 0.2304, 0.2304, 0.1815], ["Co", "8j", 0.2451, 0.2451, 0.4011], ["O", "4e", 0, 0, 0.0926], ["O", "4e", 0, 0, 0.3774], ["O", "4g", 0.2859, 0.7141, 0], ["O", "8h", 0, 0.5, 0.1065], ["O", "8j", 0.2975, 0.2975, 0.2926]]}}, "values": {"formation_energy_eV_per_atom": -2.617, "energy_above_hull_meV_per_atom": 38, "band_gap_eV": 0.57, "gap_is_direct": false, "least_direct_gap_eV": 0.64, "density_g_per_cm3": 7.21, "volume_Å3_per_atom": 12.13, "magnetic_order": "antiferromagnetic", "kind_of_order_is_decided_in_this_method": false, "net_moment_μB_per_formula_unit": 0.0, "dimensions_of_bonding": 3, "is_polar": true, "nearest_neighbours_Å": {"Co–O": 1.85, "Gd–O": 2.22, "Sr–O": 2.58}, "neighbours": {"Sr1 and Sr2": "12 O at 2.58 to 3.14 Å [SrO₁₂ cuboctahedron]", "Gd1, Gd2, Gd3 and Gd4": "7 O at 2.22 to 2.51 Å [more O from 3.09 Å]", "Co1": "6 O at 1.88 to 2.04 Å [CoO₆ octahedron, angles 85 to 94°]", "Co2": "6 O at 1.88 to 2.19 Å [CoO₆ octahedron, uneven bonds, angles 83 to 97°]", "Co3": "6 O (5 at 1.85 to 2.00 and 1 at 2.26 Å) [CoO₆ octahedron, uneven bonds, angles 81 to 102°]", "Co4": "6 O at 1.98 to 2.15 Å [CoO₆ octahedron, angles 83 to 97°]", "O1": "2 Co at 1.93 and 2.03 Å (164° apart) and 4 Sr (2 at 2.58, 1 at 2.89 and 1 at 2.91 Å)", "O2, O3 and O13": "1 Co at 2.04 to 2.19 Å and 3 Gd at 2.22 to 2.46 Å", "O4, O5, O7, O8, O9 and O10": "2 Co at 1.88 to 2.03 Å (168 to 174° apart), 2 Gd at 2.40 to 2.51 Å and 2 Sr at 2.59 to 2.90 Å", "O6 and O11": "2 Co at 1.90 to 2.00 Å (148 to 155° apart), 2 Gd at 2.37 to 2.39 Å and 2 Sr at 3.09 to 3.14 Å", "O12": "3 Gd (1 at 2.23, 1 at 2.37 and 1 at 2.38 Å) and 1 Co at 2.26 Å", "O14": "2 Co at 1.85 and 1.99 Å (169° apart) and 4 Sr at 2.59 to 2.90 Å"}, "shortest_distances_of_other_pairs_Å": {"Gd–Co": 3.06, "Sr–Co": 3.29, "Sr–Gd": 3.51, "Gd–Gd": 3.52, "Sr–Sr": 3.77, "Co–Co": 3.77}, "lowest_mixture_of_other_formulas": [{"formula": "SrCo2O4", "space_group": "Pmmn", "share_of_atoms": 0.583, "formation_energy_eV_per_atom": -1.83, "structure_is_by_analogy": true}, {"formula": "Gd2O3", "space_group": "Ia-3", "share_of_atoms": 0.417, "formation_energy_eV_per_atom": -3.81, "structure_is_from": "the Materials Project"}], "energy_above_that_mixture_meV_per_atom": 38}, "notes_on_the_results": {"notes": ["The lowest orders lie so close that the rougher and the final runs rank them differently, so the kind of order isn't decided.", "The crystal's relaxation began in space group P4_2/mnm with 48 atoms in the primitive cell, and didn't keep that symmetry.", "Through its 12 O, each Sr shares faces with 4 Sr, 2 Gd and 8 Co, and corners with 4 Sr and 8 Gd. Through its 7 O, each Gd shares faces with 1 Sr, 1 Gd and 2 Co, edges with 2 Co, and corners with 4 Sr, 7 Gd and 1 Co. Through its 6 O, each Co shares faces with 4 Sr and 2 Gd, edges with 2 Gd, and corners with 1 Gd and 5 Co (Co–O–Co 148 to 174°).", "The formation energy is relative to fcc Sr (ferromagnetic in r²SCAN, unlike the real metal; the moments lower that metal by about 8 meV per Sr atom), ferromagnetic hcp Gd, Co's fitted energy and O₂'s fitted energy.", "Another structure of this formula, one from the Materials Project in space group P4_2/mnm, lies 1 meV per atom above the crystal, which counts as a tie, and has nearly the same volume.", "Against the structure on which the magnetic orders were first compared, the lowest one's relaxation shifts atoms by up to 0.10 Å.", "Occupations of the d shells' natural orbitals, out of 1 for each spin, with U = 2.3 eV on Co: Co3, majority 1.00 × 3, 0.99, 0.98 and minority 0.99, 0.38, 0.31, 0.16, 0.15; Co1, majority 1.00 × 3, 0.70, 0.69 and minority 0.99 × 2, 0.31, 0.26, 0.16; Co2, majority 1.00 × 3, 0.98, 0.97 and minority 1.00, 0.43, 0.23, 0.18, 0.14; Co4, majority 1.00, 0.99 × 2, 0.95, 0.91 and minority 0.98 × 2, 0.17, 0.15, 0.08.", "The electrons with a U may settle in several states, and this is the lowest that a search found in this cell. The orbitals with a U have less symmetry than the starting structure, and the atoms were free to follow.", "The band gap is indirect, from the zone-boundary point k = (0, 0.5, 0) to the zone-boundary point k = (0, 0, 0.5). The least direct gap lies at the zone-boundary point k = (0, 0.5, 0.5). Here k is in the reciprocal axes of the conventional cell."]}, "run_times": {"relaxation_and_ground_state": ["The learned potential PET-OMat, first guess at the structure, which DFT may not use (48 atoms): 12 s on 4 vCPUs (AMD EPYC).", "r²SCAN+U single point, 13 runs (48 atoms, 18 k-points, spin-polarised): 49 s to 2.8 min each on 4 vCPUs (Intel Xeon), summing to 23 min.", "r²SCAN+U single point, 117 runs (spin-polarised): from 16 s (48 atoms, 12 k-points, light settings) to 36 min (48 atoms, 168 k-points) on 16 vCPUs, summing to 7.0 h.", "r²SCAN+U single point (48 atoms, 50 k-points, spin-polarised, light settings): 6.4 min on 32 vCPUs (Intel Xeon).", "r²SCAN+U search for the lowest filling of the orbitals, 7 runs (48 atoms, 9 k-points, spin-polarised, light settings): 2.9 to 23 min each on 16 vCPUs, summing to 76 min.", "r²SCAN+U relaxation, 26 runs (48 atoms, spin-polarised): from 64 s (64 k-points, 2 steps) to 49 min (64 k-points, 22 steps) on 16 vCPUs, summing to 4.3 h.", "r²SCAN+U single point, with its SCF unconverged (48 atoms, 50 k-points, spin-polarised, light settings): 13 min on 16 vCPUs (AMD EPYC).", "r²SCAN+U single point (48 atoms, 50 k-points, spin-polarised, light settings): 34 min on 32 vCPUs (Intel Xeon).", "r²SCAN+U single point, 10 runs (48 atoms, spin-polarised): from 2.1 min (18 k-points) to 43 min (64 k-points) on 16 vCPUs, summing to 2.1 h.", "r²SCAN+U single point with band energies, 4 runs (48 atoms, 32 k-points, spin-polarised): from 1.7 min (bands at 62 k-points) to 5.1 min (bands at 45 k-points) on 16 vCPUs, summing to 11 min.", "Together these used 264 vCPU-hours."]}}